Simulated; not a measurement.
{"formula": "Ti3Ta2C4", "space_group": "C2/m", "property": "relaxed structure and formation energy", "method": {"name": "r²SCAN", "program": "dft", "known_error": "On alloys and other crystals with few anions or none in our tests, it missed measured formation enthalpies by 0.05 eV per atom and volumes by 1.5% on average. Its competing phases and elements may have used any of our builds. Put on one zero, their energies agreed within 0.13 meV per atom in nine of ten, but about one magnetic run in fifty ended in another state."}, "notes": ["A learned potential took the relaxation's first steps, and DFT finished it. No distortion of lower symmetry was looked for, except any that an order of spins or orbitals brings, so the crystal may be unstable against one.", "The values with spin–orbit coupling rest on a further run, with no atom moved. All the others leave it out.", "The hull is built from a list of measured and predicted phases of these elements, in the same method. Most of those were relaxed by a learned potential and then loosely by DFT, which in a few left the potential's cell as it was.", "In our tests the cohesive energies of 22 transition metals missed by 0.4 eV per atom on average, and a compound carries its elements' errors in proportion.", "The states at the Fermi level are averaged over about 0.1 eV.", "A label such as Ti1 counts that element's sites, in the structure's order.", "The formation energy is relative to ω-Ti (lower in r²SCAN than its usual form), bcc Ta and graphite.", "Our list of phases has no other structure of this formula, so none was compared."], "values": {"formation_energy_eV_per_atom": -0.886, "energy_above_hull_meV_per_atom": 35, "cohesive_energy_eV_per_atom": 7.6, "band_gap_eV": 0.0, "states_at_fermi_level_per_eV_per_atom": 0.28, "unenhanced_sommerfeld_coefficient_mJ_per_K2_per_mol_of_atoms": 0.66, "density_g_per_cm3": 8.84, "volume_Å3_per_atom": 11.56, "magnetic_order": "none", "formation_energy_with_spin_orbit_eV_per_atom": -0.887, "band_gap_with_spin_orbit_eV": 0.0, "states_at_fermi_level_with_spin_orbit_per_eV_per_atom": 0.28, "dimensions_of_bonding": 3, "is_polar": false, "nearest_neighbours_Å": {"Ti–C": 2.1, "Ta–C": 2.12}, "neighbours": {"Ti1": "6 C (2 at 2.17 and 4 at 2.20 Å), 4 Ta at 3.01 Å and 8 Ti (4 at 3.04, 2 at 3.06 and 2 at 3.11 Å) [TiC₆ octahedron]", "Ti2": "5 C (1 at 2.10, 2 at 2.16 and 2 at 2.20 Å), 7 Ti at 2.96 to 3.11 Å and 5 Ta (1 at 3.00, 2 at 3.16 and 2 at 3.22 Å)", "Ta": "4 C (2 at 2.12, 1 at 2.15 and 1 at 2.22 Å), 7 Ti at 3.00 to 3.22 Å and 5 Ta (2 at 3.05, 2 at 3.11 and 1 at 3.26 Å)", "C1": "3 Ta (2 at 2.12 and 1 at 2.22 Å) and 3 Ti (1 at 2.17 and 2 at 2.20 Å)", "C2": "5 Ti (1 at 2.10, 2 at 2.16 and 2 at 2.20 Å) and 1 Ta at 2.15 Å"}, "lowest_mixture_of_other_formulas": [{"formula": "Ti3Ta3C5", "space_group": "Cm", "share_of_atoms": 0.543, "formation_energy_eV_per_atom": -0.912, "structure_is_from": "our own calculations"}, {"formula": "Ti6C5", "space_group": "C2/m", "share_of_atoms": 0.272, "formation_energy_eV_per_atom": -0.984, "structure_is_from": "Alexandria"}, {"formula": "TiTa2C2", "space_group": "R-3m", "share_of_atoms": 0.185, "formation_energy_eV_per_atom": -0.853, "structure_is_from": "our own calculations"}], "energy_above_that_mixture_meV_per_atom": 35}, "structure": {"cell": {"a": 10.206, "b": 3.108, "c": 7.524, "beta": 119.34}, "sites": [["Ti", "2a", 0, 0, 0], ["Ti", "4i", 0.2063, 0, 0.812], ["Ta", "4i", 0.3971, 0, 0.6106], ["C", "4i", 0.1995, 0, 0.2992], ["C", "4i", 0.3984, 0, 0.1009]], "relaxed_in": "r²SCAN", "before_relaxation": {"source": "a calculated one from the Alexandria database", "space_group": "C2/m", "cell": {"a": 10.23, "b": 3.12, "c": 7.549, "beta": 119.29}, "sites": [["Ti", "2a", 0, 0, 0], ["Ti", "4i", 0.2058, 0, 0.8121], ["Ta", "4i", 0.397, 0, 0.6108], ["C", "4i", 0.1998, 0, 0.2991], ["C", "4i", 0.3983, 0, 0.1005]]}}, "notes_on_the_results": {"notes": ["Through its 6 C, Ti1 shares edges with 8 Ti and 4 Ta, and corners with 4 Ti (Ti–C–Ti 178°) and 2 Ta. Through its 5 C, Ti2 shares edges with 7 Ti and 1 Ta, and corners with 2 Ti (Ti–C–Ti 178°) and 7 Ta. Through its 4 C, Ta shares edges with 3 Ti and 2 Ta, and corners with 8 Ti and 2 Ta (Ta–C–Ta 94°).", "The relaxed crystal is itself among the listed phases, one from Alexandria.", "No lower state came from starting with parallel or opposed spins.", "Its electrons could fill whole bands, but these overlap the next by at least 0.81 eV."]}, "run_times": {"relaxation_and_ground_state": ["The learned potential PET-MAD, first guess at the structure, which DFT may not use (9 atoms): 9 s on 4 vCPUs (Intel Xeon).", "r²SCAN single point, 8 runs (9 atoms): from 7 s (384 k-points, light settings) to 20 s (300 k-points, spin-polarised, light settings) on 4 vCPUs (AMD EPYC), summing to 90 s.", "r²SCAN single point, 5 runs: from 7 s (9 atoms, 882 k-points) to 23 s (18 atoms, 200 k-points, spin-polarised, light settings) on 16 vCPUs (AMD EPYC), summing to 69 s.", "r²SCAN relaxation (9 atoms, 400 k-points, 5 steps): 9 s on 16 vCPUs (AMD EPYC).", "r²SCAN single point with band energies (9 atoms, 432 k-points, bands at 571 k-points): 9 s on 16 vCPUs (AMD EPYC).", "r²SCAN single point with density of states (9 atoms, 225 k-points, 1,800-point k-mesh for the density of states): 5 s on 16 vCPUs (AMD EPYC).", "r²SCAN+SOC single point with density of states (9 atoms, 225 k-points, 1,800-point k-mesh for the density of states): 27 s on 16 vCPUs (AMD EPYC).", "Together these used 38 vCPU-minutes."]}}